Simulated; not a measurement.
{"formula": "Ba2CaPd2", "space_group": "Immm", "property": "optical response and colour of a metal", "method": {"name": "r²SCAN", "program": "dft", "known_error": "In our tests on 21 metals, its reflectance near 633 nm missed the measured one by 4 percentage points in the median, but by 19 to 28 in copper, TiN and AuAl₂, and in an earlier test by 38 in VN."}, "notes": ["The spectrum is that of independent particles, without local fields or spin–orbit coupling. The free electrons' damping isn't calculated, but taken as 0.1 eV. The transitions between bands are smeared by 0.1 eV, and their lifetimes, which would smooth peaks and dips, are left out.", "A reflectance is a flat surface's at normal incidence, and the colour is that of its mirror reflection in daylight. They and ε are means over polarisations. The film is free-standing and has that mean ε, and the sunlight is AM1.5G. The sphere is far smaller than the wavelength, and a value for a range is a mean over photon energy. The dip is the lowest clear local minimum from 390 to 750 nm, and its place is only rough.", "The lowest plasmon is taken as the first energy at which ε₁ rises through zero with an ε₂ under 2, or under 5 if that zero is sharp. The strongest peak of energy loss can lie far higher."], "values": {"unscreened_plasma_energy_of_free_electrons_eV": 2.89, "least_unscreened_plasma_energy_over_polarisations_eV": 2.47, "polarisation_of_plasmon_and_onset": "along b", "lowest_plasmon_eV": 5.35, "interband_onset_eV": null, "reflectance_percent": {"450 nm": 42, "550 nm": 46, "633 nm": 47, "650 nm": 47}, "permittivity_at_633_nm": {"ε1": -0.92, "ε2": 12}, "dip_in_reflectance": {"wavelength_nm": 480, "reflectance_percent": 41}, "interband_ε2": {"0.5 eV": 29, "0.75 eV": 22, "1 eV": 23, "1.25 eV": 19, "1.5 eV": 16, "2 eV": 12, "3 eV": 8.7, "5 eV": 2.7}, "plasmonic_quality_−ε1/ε2_at_633_nm": 0.08, "colour_CIELAB": {"L*": 73, "a*": 1, "b*": 4, "C*": 5}, "sunlight_absorbed_by_an_opaque_piece_percent": 50, "daylight_through_a_10_nm_film_percent": 41, "width_of_hyperbolic_range_eV": 0.0, "absorption_of_a_small_sphere_in_water_um2_per_um3": {"400 to 700 nm": 25, "700 to 1350 nm": 8.1}, "mean_interband_ε2_from_800_to_2500_nm": 21}, "structure": {"cell": {"a": 4.304, "b": 7.126, "c": 10.657}, "sites": [["Ba", "4i", 0, 0, 0.3127], ["Ca", "2b", 0, 0.5, 0.5], ["Pd", "4g", 0, 0.2972, 0]], "relaxed_in": "r²SCAN", "starting_structure": "a calculated one from the Alexandria database"}, "ground_state": {"method": "r²SCAN", "program": "dft", "energy_above_hull_meV_per_atom": 73, "magnetic_order": "none"}, "notes_on_the_results": {"notes": ["The free electrons' plasma energy is 2.89 eV (2.8 along a, 3.3 along b and 2.5 along c). The plasmon is given for light polarised along b, where the crystal conducts best. That polarisation's ε₁ first rises through zero at 0.75 eV, but with an ε₂ of 30 that is too damped to count as a plasmon. The lowest zero that is sharp, or has little loss, is the plasmon at 5.35 eV. By axis, the lowest plasmons are: none under 8 eV (a zero at 2.07 eV is too damped) along a, 5.35 eV (a zero at 0.75 eV is too damped) along b and 6.46 eV (a zero at 0.75 eV is too damped) along c.", "For light polarised along b, the ε₂ of the transitions between bands is already over 1 at 0.3 eV, the lowest energy that is looked at, so no onset is given. A clear window, in which it stays under 1 just above the plasmon, is looked for only where the plasmon lies under 5 eV.", "At 633 nm, by axis, ε is −1.2 + 8.8i along a, −3.4 + 15i along b and 1.8 + 12i along c. Depending on the polarisation, it reflects 43% along a, 54% along b and 43% along c, a contrast of 11 points.", "Between 0.5 and 5 eV, a small sphere of it in water absorbs with its most prominent peak at 4.92 eV, where its cross-section for each volume is 135 μm² per μm³ and ε is −2.5 + 3.0i for the polarisation that absorbs most. The sphere's plasmon needs ε₁ near −3.5 and a small ε₂.", "From 0.75 eV to 3.20 eV, ε₁ is negative for one polarisation and positive for another, and that is the widest of several such stretches. But to count as hyperbolic it has to be larger in size than ε₂ in both, and no such range is 0.05 eV wide. Within that stretch it comes nearest at 2.60 eV, where ε is 4.1 + 7.8i along a, −4.3 + 7.0i along b and 1.8 + 9.1i along c."]}, "run_times": {"this_property": ["r²SCAN single point with independent-particle optics (5 atoms, 360 k-points, 104 bands, k·p interpolation between the k-points): 72 s on 4 vCPUs (AMD EPYC)."]}}